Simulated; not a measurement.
{"formula": "SrBi", "space_group": "C2/m", "property": "Bader charges", "method": {"name": "r²SCAN+rVV10, with Bader's analysis of the density", "program": "our DFT code", "known_error": "In our tests on over 100 crystals, our DFT code's and VASP's mean charges of an element differed by 0.01 e in the median, and by about 0.3 e at most, in perchlorates, where our DFT code's match a calculation with all the electrons."}, "notes": ["A Bader charge is not an oxidation state: in a salt it's usually smaller, and in an alloy it also counts how the atoms share the space.", "Our own script averages the atoms' charges, and gives any maximum of the density on a bond between two like atoms of a non-metal or metalloid to those atoms.", "Electrons between the atoms, as in an electride, count as an atom's unless the density has a maximum there.", "The values leave out spin–orbit coupling."], "structure": {"cell": {"a": 12.637, "b": 4.693, "c": 5.068, "beta": 103.38}, "sites": [["Sr", "4i", 0.125, 0, 0.268], ["Bi", "4i", 0.3967, 0, 0.2629]], "relaxed_in": "r²SCAN+rVV10", "starting_structure": "a calculated one from the Alexandria database"}, "values": {"mean_charges_e": {"Sr": 1.35, "Bi": -1.35}, "mean_basin_volumes_Å3": {"Sr": 22.0, "Bi": 51.1}}, "ground_state": {"method": "r²SCAN+rVV10", "program": "our DFT code", "energy_above_hull_meV_per_atom": 75, "magnetic_order": "none"}, "notes_on_the_results": {"notes": ["The remaining notes are on the crystal's structure and ground state.", "Another structure of this formula, one built by analogy with a form of SrAs, in space group P-62m, lies 68 meV per atom below the crystal."]}, "run_times": {"this_property": ["Our DFT code, r²SCAN+rVV10 single point with Bader charges (4 atoms, 1,625 k-points): 9 s on 16 vCPUs (AMD EPYC)."]}}